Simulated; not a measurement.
{"formula": "Mg2Al3CrS8", "space_group": "R-3m", "property": "refractive index and optical absorption", "method": {"name": "r²SCAN by independent particles, moved to HSE06's gap, without excitons, local fields, phonons or spin–orbit coupling", "program": "dft", "known_error": "We have no test on magnets, and in our tests on 54 other crystals with direct gaps over 1.2 eV, it missed the refractive index measured below the gap by 3% on average."}, "notes": ["In a magnet one shift for all transitions is crude, and those within an ion's own shell, which colour many such crystals, are missing.", "HSE06 can open a false gap in a magnetic chalcogenide, pnictide or intermetallic compound of V, Cr, Fe, Co or Ni that is really a metal, or make a real gap far too wide: in one of our tests three times the measured one.", "The onsets share the error of HSE06's gap. In our tests on 44 magnetic insulators of 3d metals, HSE06 missed the measured gap, mostly an edge of absorption, by 0.7 eV on average, and was usually too wide.", "The remaining notes are on the crystal's structure and ground state.", "r²SCAN can choose the wrong magnetic order, or give one to a crystal that really has none."], "caution": "The crystal's structure or ground state is in some doubt; see the notes after the results.", "values": {"refractive_index_at_long_wavelengths": 2.34, "electronic_permittivity": 5.47, "refractive_index_at_589_nm": 2.44, "refractive_index_at_589_nm_by_polarisation": {"across c": 2.41, "along c": 2.5}, "birefringence_at_long_wavelengths": 0.062, "birefringence_at_589_nm": 0.085, "abbe_number": 17, "onset_of_direct_absorption_at_1_per_μm_eV": 3.36, "onset_above_band_gap_eV": 0.31, "onset_of_direct_absorption_at_10_per_μm_eV": 3.67, "direct_absorption_at_589_nm_per_μm": 0, "efficiency_of_an_ideal_solar_cell_0.5_μm_thick_by_direct_absorption_percent": 1.8}, "structure": {"cell": {"a": 7.184, "c": 17.699}, "sites": [["Mg", "6c", 0, 0, 0.3742], ["Al", "9d", 0.5, 0, 0.5], ["Cr", "3a", 0, 0, 0], ["S", "6c", 0, 0, 0.238], ["S", "18h", 0.1507, 0.8493, 0.0876]], "relaxed_in": "r²SCAN", "starting_structure": "a calculated one from the Materials Project"}, "ground_state": {"method": "r²SCAN", "program": "dft", "energy_above_hull_meV_per_atom": 12, "magnetic_order": "antiferromagnetic"}, "notes_on_the_results": {"notes": ["Every transition is moved up by 0.81 eV, which makes the least direct gap 3.24 eV, as in HSE06. The band gap in HSE06 is 3.05 eV, and without phonons nothing is absorbed between the two.", "The transition across r²SCAN's least direct gap is forbidden or nearly so: its Kane energy 2|p|²/m is under 0.01 eV. The first transition at that point whose mean Kane energy is 1 eV or more lies 1.58 eV higher.", "The polarisations' onsets lie close together: their spread, from where one reaches 1 per μm to where all do, is 0.04 eV.", "Up to 10 eV, the mean ε₂, smoothed, has peaks of 3.3 at 4.4 eV, 4.3 at 5.5 eV and 9.6 at 8.0 eV.", "Sunlight (AM1.5G) offers 1.6 mA/cm² above the band gap of 3.05 eV, of which a film 500 nm thick on a mirror, with no reflection at its front, absorbs 0.7 by direct transitions. With only the radiative loss of a perfect absorber with that gap, a film's efficiency would be 1.8%.", "The remaining notes are on the crystal's structure and ground state.", "Without a U, the gap in r²SCAN of a compound with moments on an open d shell can be several times too narrow."]}, "run_times": {"this_property": ["HSE06 single point with band energies (28 atoms, 16 k-points, bands at 2 k-points, spin-polarised): 51 s on 16 vCPUs (AMD EPYC).", "r²SCAN single point with independent-particle optics, 2 runs (28 atoms, 98 k-points, spin-polarised): 21 s (1 k-point for the optics, 54 empty bands) and 6.6 min (113 empty bands) on 16 vCPUs (AMD EPYC).", "Together these used 2.1 vCPU-hours."]}}